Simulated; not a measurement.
{"material": "Zr₃Cu₄Si₂ on InGaAs₂(110)", "family": "metallic compounds on III–V and II–VI semiconductors", "design": {"semiconductor": "InGaAs2", "face": "(110)", "contact": "Zr3Cu4Si2"}, "name": "Zr₃Cu₄Si₂ on InGaAs₂(110)", "semiconductor": "InGaAs2", "semiconductor_face": "(110)", "contact": "Zr3Cu4Si2", "contact_structure": "relaxed from COD 1539121", "contact_space_group": "P-62m", "spin": "none, so any magnetic order is left out", "terminating_element": null, "segregated_element": null, "method": "Periodic cells of alternating semiconductor and contact, each with two interfaces and its own orientation of the contact, which takes the strain. The learned potential PET-MAD chose each cell's endings and arrangement. Our DFT code then relaxed all but the semiconductor's middle in r²SCAN (PAW, 480 eV). A barrier joins r²SCAN's Fermi level to the bulk's HSE06 band edges through the electrostatic potential in that middle, with spin–orbit coupling in the valence edge. It and the interface energy are means of the cell's two interfaces. The interface energy is against the bulk semiconductor and the strained contact, whose strain energy is the learned potential's, at the chemical potentials given, which are in the middle of any range that is left free, and against the pure element for any added atoms. That with no reservoir has each cell at the potentials that favour it least, of those that the two crystals allow with the difference between the two mixed elements held as given. A relaxation has settled once its forces are under 0.12 eV/Å and the next step promises under 0.03 eV, or once they are under 0.35 eV/Å and two steps have gained under 0.03 eV.", "check_against_measurements": {"summary": "This method failed its comparison with measurements on such contacts. Against 47 published barriers of cleanly laid contacts on III–V crystals, nearly all pure metals and two on an antimony-covered face, it was 0.30 eV off (root mean square), and 0.19 eV too low on average. The difference between two contacts on one crystal was 0.22 eV off, which is worse than the 0.17 eV of predicting none, though the difference between two semiconductors under one metal did beat that. These compounds, the ordered alloys and interface energies are unchecked. So these values are this method's, and aren't known to be a real contact's.", "properties": {}}, "notes": ["arsenic's chemical potential is against its layers as r²SCAN relaxed them, which lie much further apart than in grey arsenic", "every interface is clean and at 0 K; the search lets the outer 3 to 4 Å of each crystal mix, which for a reactive metal can take up most or all of the contact, as that may be only 11 Å thick", "the search is short and can miss the lowest arrangement, and the barriers have no image lowering or band bending", "the k-mesh is shifted to leave out the zone's centre, so states at a band's very edge aren't sampled; a negative barrier means that the Fermi level lies in the band, and its size is rough", "VASP supplied the band edges' small steps from the k-mesh to the true extrema, and the spin–orbit shift", "the two mixed elements' chemical potentials differ as the energies of formation of InAs and GaAs do, or as nearly as the contact allows", "InGaAs₂ is an ordered crystal, which stands for the alloy with equal parts"], "caution": "Some of these results are doubtful; see the notes after them.", "electron_barrier_eV": -0.29, "hole_barrier_eV": 0.8, "hse06_band_gap_eV": 0.52, "interface_energy_J_per_m2": -0.01, "interface_energy_with_no_reservoir_J_per_m2": 1.15, "values_are": "means over the cells", "cells_without_a_result": 0, "barrier_standard_error_eV": 0.24, "barrier_standard_error_is": "from the difference between a cell's two interfaces", "chemical_potentials_against_the_elements_eV": {"In": -0.36, "Ga": -0.49, "As": -0.36, "Zr": -0.57, "Cu": -0.42, "Si": -0.85}, "cells": [{"contact_face": "(10-10)", "contact_strains_percent": [4.1, -6.5], "area_angstrom2": 49.2, "formula": "As27Cu16Ga11In12Si8Zr17", "electron_barrier_eV": -0.29, "hole_barrier_eV": 0.8, "interface_energy_J_per_m2": -0.01, "rough_electron_barriers_at_the_semiconductors_upper_and_lower_faces_from_the_field_in_its_middle_eV": [-0.53, -0.04], "k_mesh": [4, 4, 1], "largest_force_eV_per_angstrom": 0.079, "relaxation_settled": true, "thickest_mixed_layer_angstrom": 1.2, "contact_atoms": 41, "contact_atoms_over_3.6_angstrom_from_the_semiconductors": 24, "structure_from_the_learned_potential": {"lattice_angstrom": [[4.154, 5.92, 0.0], [-4.154, 5.92, 0.0], [-0.213, -4.765, 38.298]], "species": ["Cu", "Cu", "Cu", "Zr", "Zr", "Cu", "Cu", "Cu", "Si", "Si", "Zr", "Zr", "Zr", "As", "Zr", "As", "Ga", "Zr", "As", "As", "As", "In", "In", "Ga", "Ga", "As", "As", "As", "In", "As", "In", "Ga", "As", "Ga", "As", "As", "In", "As", "In", "Ga", "As", "Ga", "As", "As", "In", "As", "In", "Ga", "As", "Ga", "As", "As", "As", "In", "In", "Ga", "Ga", "As", "As", "In", "In", "As", "As", "As", "As", "Zr", "Zr", "Zr", "Zr", "Si", "Si", "Cu", "Cu", "Cu", "Cu", "Cu", "Cu", "Zr", "Zr", "Cu", "Cu", "Si", "Si", "Zr", "Zr", "Zr", "Zr", "Si", "Si", "Cu", "Cu"], "cartesian_positions_angstrom": [[0.231, 8.959, -15.966], [-1.863, 7.592, -15.941], [0.181, 3.001, -15.927], [0.252, 5.567, -15.898], [0.171, 11.51, -15.881], [2.273, 7.552, -15.815], [2.277, 3.854, -14.755], [-1.878, 3.823, -14.662], [-1.862, 6.103, -14.169], [2.294, 6.018, -13.898], [0.172, 7.876, -13.63], [0.263, 1.943, -13.534], [-0.02, 4.801, -12.656], [-1.756, 9.433, -12.383], [0.564, 10.898, -12.403], [2.21, 8.786, -12.116], [-1.433, 6.818, -11.585], [2.218, 6.172, -11.044], [0.464, 1.353, -10.855], [0.097, 4.78, -9.466], [-0.178, 10.439, -9.393], [2.116, 9.081, -9.418], [-2.241, 8.825, -9.086], [-0.027, 11.779, -7.283], [0.049, 5.944, -7.273], [2.114, 7.343, -7.369], [-2.094, 7.159, -7.157], [0.0, 10.478, -5.193], [-2.077, 8.88, -5.193], [0.0, 4.557, -5.193], [-2.077, 2.96, -5.193], [-4.154, 5.92, -3.116], [-2.077, 7.283, -3.116], [0.0, 5.92, -3.116], [2.077, 7.283, -3.116], [0.0, 10.478, -1.038], [-2.077, 8.88, -1.038], [0.0, 4.557, -1.038], [-2.077, 2.96, -1.038], [-4.154, 5.92, 1.038], [-2.077, 7.283, 1.038], [0.0, 5.92, 1.038], [2.077, 7.283, 1.038], [0.0, 10.478, 3.116], [-2.077, 8.88, 3.116], [0.0, 4.557, 3.116], [-2.077, 2.96, 3.116], [-4.154, 5.92, 5.193], [-2.077, 7.283, 5.193], [0.0, 5.92, 5.193], [2.077, 7.283, 5.193], [-0.002, 10.475, 7.311], [-0.002, 4.555, 7.311], [2.074, 8.889, 7.233], [-2.08, 8.889, 7.233], [-0.005, 11.864, 9.366], [-0.005, 5.944, 9.366], [2.074, 7.294, 9.333], [-2.081, 7.294, 9.333], [-2.079, 9.061, 11.228], [2.075, 9.059, 11.229], [-0.002, 4.746, 11.608], [-0.001, 10.667, 11.608], [-2.082, 7.202, 13.246], [2.072, 7.201, 13.248], [-0.004, 8.899, 13.784], [-0.006, 2.979, 13.784], [-0.002, 11.821, 14.33], [-0.005, 5.901, 14.33], [2.072, 4.24, 15.125], [-2.082, 4.238, 15.127], [-2.081, 7.879, 15.616], [2.073, 7.878, 15.617], [-0.003, 1.143, 16.776], [-0.003, 7.062, 16.778], [-2.082, 5.744, 16.895], [2.072, 5.741, 16.898], [-0.006, 9.653, 16.912], [-0.003, 3.734, 16.911], [2.071, 7.856, 18.219], [-2.082, 7.859, 18.217], [-2.081, 4.241, 18.7], [2.073, 4.235, 18.708], [-0.004, 11.914, 19.198], [-0.002, 5.991, 19.201], [-0.015, 3.017, 20.06], [0.008, 8.943, 20.061], [2.07, 7.195, 20.59], [-2.076, 7.231, 20.585], [2.078, 4.908, 21.03], [-2.084, 4.934, 21.019]]}, "structure_relaxed_in_r2scan": {"lattice_angstrom": [[4.154, 5.92, 0.0], [-4.154, 5.92, 0.0], [-0.248, -4.778, 38.386]], "species": ["Cu", "Cu", "Cu", "Zr", "Zr", "Cu", "Cu", "Cu", "Si", "Si", "Zr", "Zr", "Zr", "As", "Zr", "As", "Ga", "Zr", "As", "As", "As", "In", "In", "Ga", "Ga", "As", "As", "As", "In", "As", "In", "Ga", "As", "Ga", "As", "As", "In", "As", "In", "Ga", "As", "Ga", "As", "As", "In", "As", "In", "Ga", "As", "Ga", "As", "As", "As", "In", "In", "Ga", "Ga", "As", "As", "In", "In", "As", "As", "As", "As", "Zr", "Zr", "Zr", "Zr", "Si", "Si", "Cu", "Cu", "Cu", "Cu", "Cu", "Cu", "Zr", "Zr", "Cu", "Cu", "Si", "Si", "Zr", "Zr", "Zr", "Zr", "Si", "Si", "Cu", "Cu"], "cartesian_positions_angstrom": [[0.244, 8.938, -15.962], [-1.838, 7.607, -15.998], [0.203, 2.983, -15.921], [0.263, 5.518, -15.949], [0.22, 11.472, -15.928], [2.289, 7.564, -15.882], [2.311, 3.861, -14.772], [-1.866, 3.842, -14.726], [-1.829, 6.122, -14.213], [2.308, 6.032, -13.968], [0.206, 7.875, -13.643], [0.275, 1.936, -13.571], [0.04, 4.781, -12.744], [-1.713, 9.419, -12.342], [0.583, 10.879, -12.483], [2.242, 8.818, -12.1], [-1.399, 6.734, -11.593], [2.19, 6.157, -11.098], [0.49, 1.312, -10.916], [0.067, 4.82, -9.45], [-0.187, 10.449, -9.374], [2.103, 9.063, -9.404], [-2.271, 8.85, -9.128], [-0.053, 11.784, -7.287], [0.029, 5.957, -7.268], [2.095, 7.346, -7.318], [-2.121, 7.18, -7.167], [0.0, 10.478, -5.193], [-2.077, 8.88, -5.193], [0.0, 4.557, -5.193], [-2.077, 2.96, -5.193], [-4.154, 5.92, -3.116], [-2.077, 7.283, -3.116], [0.0, 5.92, -3.116], [2.077, 7.283, -3.116], [0.0, 10.478, -1.038], [-2.077, 8.88, -1.038], [0.0, 4.557, -1.038], [-2.077, 2.96, -1.038], [-4.154, 5.92, 1.038], [-2.077, 7.283, 1.038], [0.0, 5.92, 1.038], [2.077, 7.283, 1.038], [0.0, 10.478, 3.116], [-2.077, 8.88, 3.116], [0.0, 4.557, 3.116], [-2.077, 2.96, 3.116], [-4.154, 5.92, 5.193], [-2.077, 7.283, 5.193], [0.0, 5.92, 5.193], [2.077, 7.283, 5.193], [-0.003, 10.497, 7.298], [-0.003, 4.577, 7.298], [2.074, 8.894, 7.241], [-2.08, 8.893, 7.241], [-0.005, 11.866, 9.388], [-0.006, 5.946, 9.388], [2.072, 7.294, 9.312], [-2.083, 7.295, 9.313], [-2.084, 9.062, 11.22], [2.07, 9.062, 11.22], [-0.007, 4.735, 11.592], [-0.007, 10.656, 11.591], [-2.085, 7.188, 13.154], [2.069, 7.19, 13.154], [-0.007, 8.852, 13.831], [-0.007, 2.932, 13.831], [-0.008, 11.795, 14.274], [-0.007, 5.875, 14.276], [2.069, 4.235, 15.121], [-2.085, 4.235, 15.122], [-2.083, 7.856, 15.587], [2.07, 7.857, 15.59], [-0.006, 1.114, 16.693], [-0.008, 7.036, 16.696], [-2.084, 5.738, 16.913], [2.069, 5.739, 16.912], [-0.01, 9.623, 16.934], [-0.006, 3.702, 16.935], [2.067, 7.885, 18.236], [-2.084, 7.886, 18.236], [-2.083, 4.262, 18.735], [2.068, 4.267, 18.738], [-0.004, 11.978, 19.14], [-0.012, 6.061, 19.144], [-0.003, 3.063, 20.135], [-0.011, 8.994, 20.137], [2.066, 7.227, 20.591], [-2.081, 7.244, 20.602], [2.068, 4.94, 21.056], [-2.09, 4.949, 21.05]]}}], "notes_on_the_results": {"notes": ["in cell 1 the two interfaces together are rich in the semiconductor's anions, as the search could choose among a face's endings and add atoms; a real contact with fewer to draw on could have another barrier", "at electron barriers under 0.17 eV the Fermi level is inside r²SCAN's own conduction band, whose electrons may hold the barrier up", "a negative interface energy may mean that the two crystals gain by reacting, or may come from where a free chemical potential was put in its range. The barrier is that of the arrangements found, and another search could give a different one", "the search could add or remove atoms at the chemical potentials given, as if from a reservoir, and the interface energy includes what that gained; had the two crystals been their only source, with pure elements left over or the alloy's proportions shifted, the same cells would give 1.15 J/m², or less if those elements reacted in turn", "the calculated gap is 0.2 to 0.4 eV narrower than the measured one"]}, "run_times": ["structure search with the learned potential PET-MAD, 2 runs (84 to 91 atoms): 461 to 636 s each on 16 vCPUs (AMD EPYC).", "r²SCAN relaxation in our DFT code (91 atoms): 100 s on 16 vCPUs (Intel Xeon).", "r²SCAN single point in our DFT code (91 atoms): 626 s on 16 vCPUs (Intel Xeon)."]}